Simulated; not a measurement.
{"formula": "AlSiAs3", "space_group": "Pnma", "property": "orbital make-up of the electronic states", "method": {"name": "r²SCAN, with Löwdin's projections of the states", "program": "our DFT code", "known_error": "In our tests on 61 crystals, our DFT code and VASP agreed within 0.05 eV on a centre and 1 point on a share nine times in ten, but another choice of orbitals often changes a share by 10 to 60% of itself, and typically moves a centre by 0.1 eV, or by 0.3 for an early metal's d and 0.7 for a metal's p."}, "notes": ["Our DFT code projects the states on free atoms' orbitals, made orthogonal by Löwdin's method, and our own script averages over energy, so counts and shares are approximate.", "A shell's centre is the mean energy of the middle 80% of its filled states, over all its element's atoms, and its marks are the means around their 10% and 90% points. Its count includes its share of the bonds, so a formally empty shell has one too.", "Energies are from the valence-band top, and states are counted down to −17 eV. A shell may have gaps between its marks, so its centre is a mean and needn't be a level. Weight in a distant band can pull a mark far out, and the centre too.", "The shares of the highest filled and the lowest empty state are means over any states that are degenerate with them. Those within 0.3 eV can differ, since a flatter band nearby can outweigh that state."], "caution": "Some of these results are doubtful; see the notes after them.", "structure": {"cell": {"a": 6.134, "b": 10.359, "c": 6.414}, "sites": [["Al", "4a", 0, 0, 0], ["Si", "4c", 0.0029, 0.25, 0.4375], ["As", "4c", 0.1124, 0.25, 0.0854], ["As", "8d", 0.1178, 0.0614, 0.6128]], "relaxed_in": "r²SCAN", "starting_structure": "a calculated one from the Alexandria database"}, "values": {"filled_shells": {"Al 3p": {"electrons_per_atom": 1.9, "centre_eV": null, "lower_mark_eV": null, "upper_mark_eV": -1.8}, "Si 3p": {"electrons_per_atom": 2.5, "centre_eV": null, "lower_mark_eV": null, "upper_mark_eV": -2.0}, "As 4s": {"electrons_per_atom": 1.6, "centre_eV": -11.2, "lower_mark_eV": -13.8, "upper_mark_eV": -5.0}, "As 4p": {"electrons_per_atom": 3.6, "centre_eV": -3.63, "lower_mark_eV": -7.7, "upper_mark_eV": -1.3}}, "shares_within_0.3_eV_of_the_valence_band_top_percent": {"As 4p": 90, "Al 3p": 3, "As 4s": 1, "Si 3p": 1, "the rest": 5}, "shares_within_0.3_eV_of_the_conduction_band_bottom_percent": {"As 4p": 51, "Si 3p": 7, "As 4s": 3, "Al 3p": 1, "the rest": 39}, "shares_of_the_highest_filled_state_percent": {"As 4p": 94, "Al 3p": 1, "the rest": 5}, "shares_of_the_lowest_empty_state_percent": {"As 4p": 51, "Si 3p": 6, "As 4s": 3, "the rest": 40}}, "ground_state": {"method": "r²SCAN", "program": "our DFT code", "energy_above_hull_meV_per_atom": 74, "magnetic_order": "none"}, "notes_on_the_results": {"notes": ["Part of Al 3p lies far down, among the s bands, which pull its lower mark down to −13.0 eV, and can pull its centre too, which comes out at −5.50 eV, so neither is given as a value.", "Part of Si 3p lies far down, among the s bands, which pull its lower mark down to −12.0 eV, and can pull its centre too, which comes out at −5.26 eV, so neither is given as a value.", "The rest of the states lies in shells that aren't named, such as most elements' outer s, or in no orbital, as between the atoms. At the lowest empty state it is so large that the named shells are a poor description.", "The remaining notes are on the crystal's structure and ground state.", "In r²SCAN, a gap as narrow as this crystal's is often half the real one, or less."]}, "run_times": {"this_property": ["Our DFT code, r²SCAN single point with density of states (20 atoms, 75 k-points, 486-point k-mesh for the density of states): 36 s on 16 vCPUs (AMD EPYC)."]}}